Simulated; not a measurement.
{"formula": "Nb3Co3N", "space_group": "Fd-3m", "property": "orbital make-up of the electronic states", "method": {"name": "r²SCAN, with Löwdin's projections of the states", "program": "our DFT code", "known_error": "In our tests on 61 crystals, our DFT code and VASP agreed within 0.05 eV on a centre and 1 point on a share nine times in ten, but another choice of orbitals often changes a share by 10 to 60% of itself, and typically moves a centre by 0.1 eV, or by 0.3 for an early metal's d and 0.7 for a metal's p."}, "notes": ["Our DFT code projects the states on free atoms' orbitals, made orthogonal by Löwdin's method, and our own script averages over energy, so counts and shares are approximate.", "A shell's centre is the mean energy of the middle 80% of its filled states, over all its element's atoms, and its marks are the means around their 10% and 90% points. Its count includes its share of the bonds, so a formally empty shell has one too.", "What a shell has below the lowest energy that is counted, as in the 2s bands of N, O and F, is left out, so its count can be short.", "Energies are from the Fermi level, and states are counted down to −12 eV. A shell may have gaps between its marks, so its centre is a mean and needn't be a level. Weight in a distant band can pull a mark far out, and the centre too.", "Densities of states are of both spins, and are converged to about 5%, except beside narrow peaks and in dips. Those at the Fermi level are averaged over about 0.1 eV, so beside a steep edge they take in its tail.", "The rest of the states lies in shells that aren't named, such as most elements' outer s, or in no orbital, as between the atoms. Most metals' empty p shells aren't projected on, so their neighbours' counts and shares take in part of that weight.", "The remaining notes are on the crystal's structure and ground state.", "r²SCAN can give a metal moments that are too large, or that the real one lacks, and can choose the wrong order.", "r²SCAN puts the magnetic metals Cr, Fe and Co too low in energy beside many of their compounds, so this crystal's energy above the hull may be too high."], "values": {"filled_shells": {"Nb 4d": {"electrons_per_atom": 4.1, "centre_eV": -2.72, "lower_mark_eV": -6.2, "upper_mark_eV": -0.4}, "Co 3d": {"electrons_per_atom": 7.7, "centre_eV": -2.71, "lower_mark_eV": -4.5, "upper_mark_eV": -0.8}, "N 2p": {"electrons_per_atom": 4.0, "centre_eV": -6.12, "lower_mark_eV": -7.3, "upper_mark_eV": -3.8}}, "states_at_the_fermi_level_per_eV_per_atom": 0.86, "mean_states_per_eV_per_atom_in_ranges_from_the_fermi_level": {"−1.5 to 0 eV": 0.88, "−0.3 to 0 eV": 1.08, "0 to 0.3 eV": 0.94, "0 to 1.5 eV": 0.92}, "shares_at_the_fermi_level_percent": {"Nb 4d": 46, "Co 3d": 43, "N 2p": 2, "the rest": 10}, "states_at_the_fermi_level_per_eV_per_atom_of_its_element": {"Nb 4d": 0.93, "Co 3d": 0.86, "N 2p": 0.093}}, "structure": {"origin_choice": 2, "cell": {"a": 11.293}, "sites": [["Nb", "48f", 0.4303, 0.125, 0.125], ["Co", "16c", 0, 0, 0], ["Co", "32e", 0.2024, 0.2024, 0.2024], ["N", "16d", 0.5, 0.5, 0.5]], "relaxed_in": "r²SCAN", "starting_structure": "a calculated one from the Alexandria database"}, "ground_state": {"method": "r²SCAN", "program": "our DFT code", "energy_above_hull_meV_per_atom": 19, "magnetic_order": "ferromagnetic"}, "notes_on_the_results": {"notes": ["Within 1.5 eV of the Fermi level the density of states, per eV and atom and averaged over about 0.1 eV, is highest (1.24) at −1.40 eV. Within 1.5 eV of the Fermi level it is lowest (0.39) at −0.80 eV."]}, "run_times": {"this_property": ["Our DFT code, r²SCAN single point with density of states (28 atoms, 6×6×6 k-mesh, 10×10×10 k-mesh for the density of states, spin-polarised): 2.6 min on 16 vCPUs (Intel Xeon)."]}}